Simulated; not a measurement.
{"formula": "ZrTi2AuO", "space_group": "P4/mmm", "property": "relaxed structure and formation energy", "method": {"name": "r²SCAN", "program": "our DFT code", "known_error": "On compounds other than oxides and halides in our tests, it missed measured formation enthalpies by 0.06 eV per atom and volumes by 1.6% on average. Its competing phases and elements may have used any of our builds. Put on one zero, their energies agreed within 0.13 meV per atom in nine of ten, but about one magnetic run in fifty ended in another state."}, "notes": ["A learned potential took the relaxation's first steps, and DFT finished it. No distortion of lower symmetry was looked for, except any that an order of spins or orbitals brings, so the crystal may be unstable against one.", "The values with spin–orbit coupling rest on a further run, with no atom moved and the spins started along c. All the others leave it out. In our tests on six compounds, our DFT code and VASP differed by 0.01 eV per atom on average in the coupling's effect on the formation energy.", "The hull is built from a list of measured and predicted phases of these elements, in the same method. Most of those were relaxed by a learned potential and then loosely by DFT, which in a few left the potential's cell as it was.", "In our tests the cohesive energies of 22 transition metals missed by 0.4 eV per atom on average, and a compound carries its elements' errors in proportion.", "The states at the Fermi level are averaged over about 0.1 eV.", "Our list of phases has no other structure of this formula, so none was compared.", "r²SCAN can give a metal moments that are too large, or that the real one lacks, and can choose the wrong order."], "caution": "Some of these results are doubtful; see the notes after them.", "structure": {"cell": {"a": 4.141, "c": 4.448}, "sites": [["Zr", "1a", 0, 0, 0], ["Ti", "2e", 0, 0.5, 0.5], ["Au", "1c", 0.5, 0.5, 0], ["O", "1b", 0, 0, 0.5]], "relaxed_in": "r²SCAN", "before_relaxation": {"source": "a calculated one from the Alexandria database", "space_group": "P4/mmm", "cell": {"a": 4.149, "c": 4.477}, "sites": [["Zr", "1a", 0, 0, 0], ["Ti", "2e", 0, 0.5, 0.5], ["Au", "1c", 0.5, 0.5, 0], ["O", "1b", 0, 0, 0.5]]}}, "values": {"formation_energy_eV_per_atom": -1.4, "energy_above_hull_meV_per_atom": 31, "cohesive_energy_eV_per_atom": 5.66, "band_gap_eV": 0.0, "states_at_fermi_level_per_eV_per_atom": 0.4, "unenhanced_sommerfeld_coefficient_mJ_per_K2_per_mol_of_atoms": 0.95, "density_g_per_cm3": 8.7, "volume_Å3_per_atom": 15.26, "magnetic_order": "antiferromagnetic", "kind_of_order_is_decided_in_this_method": true, "net_moment_μB_per_formula_unit": 0.0, "formation_energy_with_spin_orbit_eV_per_atom": -1.421, "band_gap_with_spin_orbit_eV": 0.0, "states_at_fermi_level_with_spin_orbit_per_eV_per_atom": 0.41, "dimensions_of_bonding": 3, "is_polar": false, "nearest_neighbours_Å": {"Ti–O": 2.07, "Zr–O": 2.22, "Zr–Au": 2.93}, "neighbours": {"Zr": "2 O at 2.22 Å (180° apart), 4 Au at 2.93 Å and 8 Ti at 3.04 Å", "Ti": "2 O at 2.07 Å (180° apart), 4 Ti at 2.93 Å, 4 Zr at 3.04 Å and 4 Au at 3.04 Å", "Au": "4 Zr at 2.93 Å and 8 Ti at 3.04 Å [cuboctahedron]", "O": "4 Ti at 2.07 Å and 2 Zr at 2.22 Å [OTi₄Zr₂ octahedron]"}, "lowest_mixture_of_other_formulas": [{"formula": "Ti3AuO", "space_group": "Pm-3m", "share_of_atoms": 0.5, "formation_energy_eV_per_atom": -1.419, "structure_is_from": "OQMD"}, {"formula": "ZrTi2O", "space_group": "Cmmm", "share_of_atoms": 0.2, "formation_energy_eV_per_atom": -1.557, "structure_is_from": "the Materials Project"}, {"formula": "ZrAu", "space_group": "P4/nmm", "share_of_atoms": 0.2, "formation_energy_eV_per_atom": -0.599, "structure_is_by_analogy": true}, {"formula": "ZrO", "space_group": "P-62m", "share_of_atoms": 0.1, "formation_energy_eV_per_atom": -2.905, "structure_is_by_analogy": true}], "energy_above_that_mixture_meV_per_atom": 31}, "notes_on_the_results": {"notes": ["The formation energy is relative to ω-Zr (lower in r²SCAN than its usual form), ω-Ti (lower in r²SCAN than its usual form), fcc Au and O₂ molecules.", "In its magnetic order, a distortion shifts atoms by up to 0.04 Å, which is averaged out in the structure that is given."]}, "run_times": {"relaxation_and_ground_state": ["The learned potential PET-MAD, first guess at the structure, which DFT may not use (5 atoms): 9 s on 4 vCPUs (AMD EPYC).", "Our DFT code, r²SCAN single point, 17 runs: from 7 s (5 atoms, 128 k-points, spin-polarised) to 26 s (10 atoms, 576 k-points, spin-polarised) on 4 vCPUs (AMD EPYC), summing to 4.4 min.", "Our DFT code, r²SCAN single point, 3 runs (20 atoms, spin-polarised): from 13 s (100 k-points, light settings) to 27 s (288 k-points) on 16 vCPUs (AMD EPYC), summing to 61 s.", "Our DFT code, r²SCAN relaxation (5 atoms, 490 k-points, spin-polarised, 5 steps): 17 s on 4 vCPUs (AMD EPYC).", "Our DFT code, r²SCAN relaxation, 3 runs (spin-polarised): from 17 s (10 atoms, 576 k-points, 4 steps) to 43 s (20 atoms, 288 k-points, 5 steps) on 16 vCPUs (AMD EPYC), summing to 86 s.", "Our DFT code, r²SCAN single point with band energies (20 atoms, 288 k-points, bands at 94 k-points, spin-polarised): 44 s on 16 vCPUs (AMD EPYC).", "Our DFT code, r²SCAN single point with density of states (20 atoms, 4×4×4 k-mesh, 8×8×8 k-mesh for the density of states, spin-polarised): 15 s on 16 vCPUs (AMD EPYC).", "Our DFT code, r²SCAN+SOC single point with density of states (20 atoms, 4×4×4 k-mesh, 8×8×8 k-mesh for the density of states): 81 s on 16 vCPUs (AMD EPYC).", "Together these used 96 vCPU-minutes."]}}